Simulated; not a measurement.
{"material": "AlN with Ga on 50% of the cation sites, stress-free", "wanted": "its permittivity, stiffness and piezoelectric constants", "series": ["AlN with 24 X on cation sites, in a cell of 48 formula units, stress-free: the element X changes", "AlN with n Ga on cation sites, in a cell of 48 formula units, stress-free: the number n changes", "Wurtzites with 24 Ga on cation sites, in a cell of 48 formula units, stress-free: the host changes"], "method": "Plane-wave PAW DFT in our DFT code, at 0 K, in a neutral periodic cell of 48 formula units, Al24Ga24N48, with a smooth cutoff centred at 570 eV (510 in HSE06). Structures were searched with the learned potential PET-MAD, and relaxed on the forces of r²SCAN+rVV10. The cations are in one fixed quasi-random arrangement. The cell's a and c are relaxed, and it keeps its hexagonal shape. Values in r²SCAN, PBEsol, LDA and HSE06 are each relaxed again in that functional, on its own lattice. Gaps are between the last filled and the first empty level on four k-points that include Γ, after a search for lower electronic states. Optical permittivities and Born charges are by perturbation theory, on k-points that our DFT code refines. The ions' harmonic response, the stiffness and the Berry phases are by finite differences on the k-point (¼, ¼, ¼), and in HSE06 on those four points.", "definitions": "Permittivities are relative and at fixed strain, stiffnesses are at fixed field, and piezoelectric constants are the proper ones. All are those of one domain, with no part from moving walls, hopping defects or a change of phase. Axis 3 is c, from a cation to the anion that it bonds along c, and the tensors are averaged about it. d33f = e33/C33 and e31f = e31 − e33·C13/C33 are a clamped film's, kt² = e33²/(e33² + ε₀·ε33·C33), and the sound speed is the longitudinal one at open circuit. The effective polar frequency is that at which one vibration with all the Born charges' strength would give the ions' part of the permittivity. The shifts are means along axis 3, for a field or a strain along it, and linearity is tested only there. Coordinations are Hoppe's effective ones.", "known_errors": ["Mean errors of r²SCAN+rVV10 against measurements at room temperature, with marks that were set beforehand: undoped wurtzites' stiffness, 5% on 15 values (mark 10%); undoped wurtzites' piezoelectric constants, 17% on 6 values (mark 20%); undoped wurtzites' static permittivity, 8% on 5 values (mark 15%); AlScN's stiffness, 5% on 14 values (mark 10%) and 8% on 6 changes with doping (mark 50%); AlScN's piezoelectric constants e, 10% on 11 values (mark 20%) and 22% on 2 changes with doping (mark 50%); AlScN's piezoelectric constants d, 13% on 7 values (mark 30%); d33 in wurtzite alloys other than AlScN, 57% on 4 values (mark 30%), which misses; their gain in d33, 37% on 6 changes with doping (mark 50%); AlN alloys' coupling, 36% on 7 values (mark 30%) and 65% on 2 changes with doping (mark 50%), which misses; AlN alloys' sound speed, 6% on 5 values (mark 7%) and 20% on 3 changes with doping (mark 50%); AlN alloys' static permittivity, 19% on 8 values (mark 20%); wurtzites' optical permittivity, 12% on 11 values (mark 10%) and 37% on 5 changes with doping (mark 50%), which misses.", "For AlN and its alloys alone, the sizes were off by these amounts: static permittivity −35 to +15% (9 values); constants e −13 to +24% (14 values); constants d −22 to +28% (9 values); coupling −4 to +94% (7 values); stiffness −16 to +14% (19 values); optical permittivity −6 to −3% (3 values).", "Most alloys' measured values are films' or resonators', and laboratories differ by up to about half, so that error may not all be the method's. Strained films, GaN's piezoelectric constants and hosts other than AlN, GaN and ZnO weren't checked against measurements.", "Against denser k-meshes, in three alloys, the semilocal permittivities, stiffnesses and e33 moved by 0.2% at most, and the shears' e by under 2%.", "In 8 polar cells VASP, along our DFT code's patterns of shifts, differed on average by 12.6% in the ions' part of ε33, 1.2% in e33 and 0.3% in C33.", "In 12 nitride alloys, the standard deviation between two or three quasi-random arrangements was 0 to 8% in e33, 1 to 12% in d33f and 0 to 5% in ε33."], "phases": {"wurtzite": {"static_permittivity_33": {"r²SCAN+rVV10": 9.72, "r²SCAN": 9.78, "PBEsol": 10.34, "LDA": 9.99, "HSE06": 9.62}, "static_permittivity_11": {"r²SCAN+rVV10": 8.61, "r²SCAN": 8.65, "PBEsol": 9.13, "LDA": 8.85, "HSE06": 8.48}, "optical_permittivity_33": {"r²SCAN+rVV10": 4.9, "r²SCAN": 4.89, "PBEsol": 5.32, "LDA": 5.18, "HSE06": 4.73}, "optical_permittivity_11": {"r²SCAN+rVV10": 4.73, "r²SCAN": 4.72, "PBEsol": 5.12, "LDA": 5.0, "HSE06": 4.58}, "e33_C_per_m2": {"r²SCAN+rVV10": 1.08, "r²SCAN": 1.03, "PBEsol": 1.09, "LDA": 1.15, "HSE06": 1.08}, "e31_C_per_m2": {"r²SCAN+rVV10": -0.51, "r²SCAN": -0.48, "PBEsol": -0.52, "LDA": -0.55, "HSE06": -0.5}, "e15_C_per_m2": {"r²SCAN+rVV10": -0.33, "r²SCAN": -0.31, "PBEsol": -0.34, "LDA": -0.36, "HSE06": -0.33}, "d33_pm_per_V": {"r²SCAN+rVV10": 3.5, "r²SCAN": 3.3, "PBEsol": 3.8, "LDA": 3.8, "HSE06": 3.5}, "d31_pm_per_V": {"r²SCAN+rVV10": -1.7, "r²SCAN": -1.6, "PBEsol": -1.8, "LDA": -1.8, "HSE06": -1.6}, "d15_pm_per_V": {"r²SCAN+rVV10": -3.1, "r²SCAN": -2.9, "PBEsol": -3.4, "LDA": -3.5, "HSE06": -3.0}, "d33f_pm_per_V": {"r²SCAN+rVV10": 2.67, "r²SCAN": 2.56, "PBEsol": 2.88, "LDA": 2.87, "HSE06": 2.71}, "e31f_C_per_m2": {"r²SCAN+rVV10": -0.78, "r²SCAN": -0.74, "PBEsol": -0.81, "LDA": -0.85, "HSE06": -0.78}, "thickness_coupling_kt2_percent": {"r²SCAN+rVV10": 3.2, "r²SCAN": 2.9, "PBEsol": 3.3, "LDA": 3.6, "HSE06": 3.3}, "C33_GPa": {"r²SCAN+rVV10": 404, "r²SCAN": 401, "PBEsol": 378, "LDA": 400, "HSE06": 401}, "C11_GPa": {"r²SCAN+rVV10": 385, "r²SCAN": 383, "PBEsol": 360, "LDA": 380, "HSE06": 386}, "C12_GPa": {"r²SCAN+rVV10": 139, "r²SCAN": 135, "PBEsol": 132, "LDA": 141, "HSE06": 137}, "C13_GPa": {"r²SCAN+rVV10": 102, "r²SCAN": 99, "PBEsol": 98, "LDA": 105, "HSE06": 102}, "C44_GPa": {"r²SCAN+rVV10": 107, "r²SCAN": 108, "PBEsol": 99, "LDA": 103, "HSE06": 109}, "sound_speed_along_c_km_per_s": {"r²SCAN+rVV10": 9.35, "r²SCAN": 9.32, "PBEsol": 9.08, "LDA": 9.24, "HSE06": 9.33}, "gap_eV": {"r²SCAN+rVV10": 3.52, "r²SCAN": 3.51, "PBEsol": 2.92, "LDA": 3.19, "HSE06": 4.33}, "lattice_constants_A": {"r²SCAN+rVV10": [3.138, 5.082], "r²SCAN": [3.144, 5.09], "PBEsol": [3.146, 5.094], "LDA": [3.119, 5.053], "HSE06": [3.143, 5.081]}, "what_explains_them_in_r²SCAN+rVV10": {"c_over_a": 1.619, "mean_u": 0.3785, "least_and_most_buckling_of_a_column_A": [0.59, 0.65], "volume_per_cation_site_A3": 21.68, "density_g_per_cm3": 4.777, "by_element": {"Al": {"coordination": 4.0, "bond_A": 1.892, "bader_charge_e": 2.5, "born_charge_11_33_e": [2.57, 2.71], "shift_against_N_pm_per_MV_per_cm": 0.2, "shift_against_N_pm_per_percent_of_strain": 0.83}, "Ga": {"coordination": 4.0, "bond_A": 1.942, "bader_charge_e": 1.66, "born_charge_11_33_e": [2.58, 2.71], "shift_against_N_pm_per_MV_per_cm": 0.22, "shift_against_N_pm_per_percent_of_strain": 0.92}, "N": {"coordination": 4.0, "bond_A": 1.915, "bader_charge_e": -2.08, "born_charge_11_33_e": [-2.57, -2.71]}}, "effective_polar_frequency_11_33_per_cm": [615, 580], "ions'_part_of_the_permittivity_33": {"linear": 4.82, "between fields of ±1 MV/cm": 4.83}, "with_the_ions_clamped": {"e33_C_per_m2": -0.67, "C33_GPa": 476}, "ions'_part_of_e33_C_per_m2": {"linear": 1.75, "between strains of ±0.5%": 1.75}}}}, "changes": {"from": "AlN, stress-free", "the wurtzite phase's static permittivity along c": {"r²SCAN+rVV10": 0.57, "r²SCAN": 0.61, "PBEsol": 0.55, "LDA": 0.46, "HSE06": 0.47, "methods_agree_on_the_sign": "yes"}, "the wurtzite phase's e33, in C/m²": {"r²SCAN+rVV10": -0.43, "r²SCAN": -0.43, "PBEsol": -0.5, "LDA": -0.49, "HSE06": -0.45, "methods_agree_on_the_sign": "yes"}, "the wurtzite phase's d33 with its plane clamped, in pm/V": {"r²SCAN+rVV10": -1.25, "r²SCAN": -1.25, "PBEsol": -1.6, "LDA": -1.56, "HSE06": -1.31, "methods_agree_on_the_sign": "yes"}, "the wurtzite phase's thickness coupling kt², in %": {"r²SCAN+rVV10": -3.6, "r²SCAN": -3.5, "PBEsol": -4.3, "LDA": -4.3, "HSE06": -3.8, "methods_agree_on_the_sign": "yes"}, "the wurtzite phase's C33, in GPa": {"r²SCAN+rVV10": 20, "r²SCAN": 17, "PBEsol": 24, "LDA": 29, "HSE06": 20, "methods_agree_on_the_sign": "yes"}}, "r²SCAN+rVV10_structure_of_the_wurtzite_phase": {"cell_A": [[9.415, 0.0, 0.0], [0.0, 10.872, 0.0], [0.0, 0.0, 10.164]], "fractional_positions": {"Al": "0.9988 0.0026 0.9999; 0.1648 0.2491 0.9986; 0.9976 0.0015 0.4999; 0.1650 0.2496 0.5007; 0.9989 0.1681 0.7494; 0.1643 0.4156 0.7487; 0.9989 0.6662 0.2522; 0.9982 0.4992 0.5015; 0.9981 0.6646 0.7477; 0.3332 0.1679 0.2509; 0.5016 0.4162 0.2509; 0.5013 0.2503 0.4984; 0.5009 0.9180 0.2513; 0.5018 0.9173 0.7490; 0.8338 0.2502 0.9959; 0.6683 0.0004 0.4998; 0.8336 0.2500 0.5024; 0.6676 0.1665 0.7473; 0.8332 0.4163 0.7482; 0.6682 0.4995 0.9986; 0.8334 0.9161 0.2516; 0.6681 0.4991 0.5007; 0.8340 0.7499 0.4995; 0.6687 0.6660 0.7487", "Ga": "0.9995 0.1666 0.2502; 0.1662 0.4155 0.2513; 0.9987 0.4984 0.9981; 0.1642 0.7503 0.0007; 0.1656 0.9176 0.2502; 0.1639 0.7500 0.5006; 0.1651 0.9177 0.7506; 0.3338 0.0010 0.0014; 0.5014 0.2503 0.0011; 0.3339 0.0020 0.4995; 0.3333 0.1679 0.7491; 0.5022 0.4163 0.7493; 0.3329 0.4979 0.0005; 0.5019 0.7500 0.9995; 0.3337 0.6668 0.2505; 0.3338 0.4976 0.5003; 0.5025 0.7509 0.5017; 0.3333 0.6667 0.7505; 0.6679 0.0009 0.0004; 0.6672 0.1662 0.2520; 0.8323 0.4166 0.2511; 0.8342 0.7497 0.0004; 0.6672 0.6665 0.2511; 0.8330 0.9165 0.7482", "N": "0.9949 0.9986 0.1864; 0.1696 0.2475 0.1855; 0.9987 0.1672 0.4430; 0.1613 0.4144 0.4429; 0.9992 0.0051 0.6858; 0.1623 0.2513 0.6873; 0.9996 0.1670 0.9377; 0.1659 0.4118 0.9356; 0.9996 0.5034 0.1900; 0.1622 0.7479 0.1922; 0.9954 0.6632 0.4386; 0.1619 0.9197 0.4415; 0.9994 0.4991 0.6892; 0.1618 0.7483 0.6913; 0.9994 0.6654 0.9331; 0.1623 0.9198 0.9424; 0.3375 0.0025 0.1940; 0.4973 0.2513 0.1934; 0.3326 0.1726 0.4382; 0.5056 0.4151 0.4380; 0.3370 0.9979 0.6906; 0.5041 0.2483 0.6849; 0.3302 0.1695 0.9403; 0.5043 0.4185 0.9401; 0.3372 0.4973 0.1923; 0.5006 0.7548 0.1910; 0.3337 0.6669 0.4413; 0.5045 0.9193 0.4369; 0.3298 0.4971 0.6914; 0.5047 0.7517 0.6934; 0.3326 0.6666 0.9412; 0.5007 0.9176 0.9347; 0.6674 0.9963 0.1926; 0.8330 0.2503 0.1829; 0.6684 0.1667 0.4445; 0.8332 0.4152 0.4442; 0.6635 0.0018 0.6866; 0.8333 0.2504 0.6898; 0.6700 0.1683 0.9347; 0.8292 0.4143 0.9356; 0.6631 0.4986 0.1855; 0.8373 0.7516 0.1928; 0.6711 0.6638 0.4427; 0.8336 0.9163 0.4400; 0.6709 0.5020 0.6869; 0.8338 0.7467 0.6864; 0.6682 0.6627 0.9358; 0.8374 0.9183 0.9394"}}, "run_times": ["one phase's search with PET-MAD, and its r²SCAN+rVV10 relaxations in our DFT code (96 atoms): 111 s on 4 vCPUs (AMD EPYC).", "one phase's search with PET-MAD, and its r²SCAN+rVV10 relaxations in our DFT code (96 atoms): 102 s on 8 vCPUs (AMD EPYC).", "r²SCAN+rVV10 relaxations and responses to fields and strains, for 1 phase, in our DFT code (96 atoms): 1,697 s on 8 vCPUs (AMD EPYC).", "the phases relaxed again in r²SCAN, in our DFT code, with steps from PET-MAD (96 atoms): 55 s on 4 vCPUs (AMD EPYC).", "r²SCAN relaxations and responses to fields and strains, for 1 phase, in our DFT code (96 atoms): 837 s on 8 vCPUs (AMD EPYC).", "the phases relaxed again in PBEsol, in our DFT code, with steps from PET-MAD (96 atoms): 30 s on 4 vCPUs (AMD EPYC).", "PBEsol relaxations and responses to fields and strains, for 1 phase, in our DFT code (96 atoms): 935 s on 8 vCPUs (AMD EPYC).", "the phases relaxed again in LDA, in our DFT code, with steps from PET-MAD (96 atoms): 37 s on 4 vCPUs (AMD EPYC).", "LDA relaxations and responses to fields and strains, for 1 phase, in our DFT code (96 atoms): 570 s on 8 vCPUs (AMD EPYC).", "HSE06 relaxations and responses to fields and strains, for 1 phase, in our DFT code (96 atoms): 145 s on one H200."]}